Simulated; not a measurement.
{"material": "amorphous Ga₀.₆Mg₀.₄O₁.₁₁N₀.₁₂ on GaN", "family": "amorphous insulators on GaN and silicon carbide", "design": {"channel": "GaN", "host": "Ga", "guest": "Mg", "share": 0.4, "nitrogen": 0.1}, "what": "one periodic stack of amorphous Ga₀.₆Mg₀.₄O₁.₁₁N₀.₁₂ and GaN(0001), with two interfaces", "formula": "Ga156Mg24H18N128O75", "method": "Quenched from the melt with the learned potential PET-MAD, and partly relaxed in r²SCAN with the channel's inner planes held. The barriers use this stack's line-up, HSE06 edges for the channel, and dielectric-dependent PBE0 edges for the vibrating glass. The channel is two mirrored halves, whose backs are capped with hydrogen and face each other across a gap.", "check_against_measurements": {"summary": "Barriers for holes were compared with 18 photoemission values from three groups, mostly of simple oxides on GaN. A change of insulator within one group's values was 0.63 eV off, against 1.03 eV for predicting no change, but among the metal oxides alone it was hardly better than predicting no change. Barriers for electrons failed the same check (1.6 eV off, no better than no change), and oxynitrides, the interface's own dipole and the other properties are unchecked.", "properties": {"barrier for holes": {"bar": "missed, with an error in a change of 0.63 eV, where 0.5 was allowed and predicting no change gives 1.03", "least_change_taken_as_resolved": "0.65 eV"}}, "failed": {"barrier for electrons": "an error in a change of 1.63 eV, against a bar of 0.50 and 1.60 for predicting no change"}}, "known_limit": "Against 12 measured cases on GaN and SiC, ten of this method's conduction edges were within about 0.8 eV, as often high as low. MgO's was about 3 eV too low, and that of an oxide of Al and Ti 1.5 eV too high. So a change in the barrier for electrons between insulators was no better than predicting none.", "caveats": ["By our own rule, a cell is partly crystallised if its cations' strongest Bragg peak is over half a perfect crystal's. Glassy ones have 0.15 to 0.4 of it, and some lie between.", "The hybrid's gaps of these glasses can miss those of real films by about 2 eV either way. Silica's is 9.9 eV against a measured 8.9 (Afanas'ev and Stesmans, 2000), and MgO's barriers on GaN are 2.3 eV for holes and 0.1 for electrons, against a measured 1.2 and 2.8 (Supardan and colleagues, 2019)."], "against_photoemission": "This very pair wasn't compared. In the check's Ga₂O₃ on GaN, the insulator's conduction edge over the channel's valence edge is 0.38 eV below one group's measured value, and the barrier for holes is within 0.1 eV of one group's measured value. Nitrogen moves the valence edge, and this design may miss by another amount.", "quench_ps": 13.8, "partly_crystallised": false, "strongest_bragg_peak_of_the_cations": 0.367, "barriers_ev": {"electrons": 0.103, "holes": 1.212}, "r2scan_gap_at_one_k_point_ev": 2.323, "largest_force_left_ev_angstrom": 0.068, "structure_from_learned_potential": {"lattice_angstrom": [[9.567, 5.524, 0.0], [-9.567, 5.524, 0.0], [0.0, 0.0, 46.415]], "sites_fractional": [["Ga", 0.995, 0.4926, 0.6041], ["Ga", 0.1629, 0.8279, 0.6039], ["Ga", 0.9964, 0.994, 0.6027], ["Ga", 0.1624, 0.324, 0.6028], ["Ga", 0.3307, 0.6605, 0.6029], ["Ga", 0.3298, 0.1601, 0.6034], ["Ga", 0.495, 0.4947, 0.6039], ["Ga", 0.6651, 0.8304, 0.6055], ["Ga", 0.4952, 0.9947, 0.6046], ["Ga", 0.6648, 0.3317, 0.6073], ["Ga", 0.8281, 0.6605, 0.6044], ["Ga", 0.8287, 0.1594, 0.6066], ["N", 0.1627, 0.6605, 0.5904], ["N", 0.33, 0.9942, 0.5901], ["N", 0.164, 0.1594, 0.5895], ["N", 0.3285, 0.4927, 0.5897], ["N", 0.4988, 0.8297, 0.5908], ["N", 0.4979, 0.3287, 0.5911], ["N", 0.6625, 0.663, 0.591], ["N", 0.8295, 0.9961, 0.5907], ["N", 0.6642, 0.1639, 0.5921], ["N", 0.8294, 0.4951, 0.5907], ["N", 0.9951, 0.8261, 0.5902], ["N", 0.9947, 0.325, 0.5911], ["Ga", 0.1659, 0.6659, 0.5485], ["Ga", 0.3332, 0.9992, 0.5484], ["Ga", 0.1666, 0.1657, 0.5479], ["Ga", 0.333, 0.4991, 0.5481], ["Ga", 0.5004, 0.8333, 0.5487], ["Ga", 0.5005, 0.3328, 0.5489], ["Ga", 0.6664, 0.6666, 0.5488], ["Ga", 0.8324, 0.9998, 0.5487], ["Ga", 0.6667, 0.1669, 0.5496], ["Ga", 0.8324, 0.4991, 0.5488], ["Ga", 0.9994, 0.8321, 0.5484], ["Ga", 0.9987, 0.3319, 0.5488], ["N", 0.0, 0.5, 0.5347], ["N", 0.1667, 0.8333, 0.5347], ["N", 0.0, 0.0, 0.5347], ["N", 0.1667, 0.3333, 0.5347], ["N", 0.3333, 0.6667, 0.5347], ["N", 0.3333, 0.1667, 0.5347], ["N", 0.5, 0.5, 0.5347], ["N", 0.6667, 0.8333, 0.5347], ["N", 0.5, 0.0, 0.5347], ["N", 0.6667, 0.3333, 0.5347], ["N", 0.8333, 0.6667, 0.5347], ["N", 0.8333, 0.1667, 0.5347], ["Ga", 0.0, 0.5, 0.4926], ["Ga", 0.1667, 0.8333, 0.4926], ["Ga", 0.0, 0.0, 0.4926], ["Ga", 0.1667, 0.3333, 0.4926], ["Ga", 0.3333, 0.6667, 0.4926], ["Ga", 0.3333, 0.1667, 0.4926], ["Ga", 0.5, 0.5, 0.4926], ["Ga", 0.6667, 0.8333, 0.4926], ["Ga", 0.5, 0.0, 0.4926], ["Ga", 0.6667, 0.3333, 0.4926], ["Ga", 0.8333, 0.6667, 0.4926], ["Ga", 0.8333, 0.1667, 0.4926], ["N", 0.1667, 0.6667, 0.4788], ["N", 0.3333, 1.0, 0.4788], ["N", 0.1667, 0.1667, 0.4788], ["N", 0.3333, 0.5, 0.4788], ["N", 0.5, 0.8333, 0.4788], ["N", 0.5, 0.3333, 0.4788], ["N", 0.6667, 0.6667, 0.4788], ["N", 0.8333, 1.0, 0.4788], ["N", 0.6667, 0.1667, 0.4788], ["N", 0.8333, 0.5, 0.4788], ["N", 0.0, 0.8333, 0.4788], ["N", 1.0, 0.3333, 0.4788], ["Ga", 0.1667, 0.6667, 0.4366], ["Ga", 0.3333, 1.0, 0.4366], ["Ga", 0.1667, 0.1667, 0.4366], ["Ga", 0.3333, 0.5, 0.4366], ["Ga", 0.5, 0.8333, 0.4366], ["Ga", 0.5, 0.3333, 0.4366], ["Ga", 0.6667, 0.6667, 0.4366], ["Ga", 0.8333, 1.0, 0.4366], ["Ga", 0.6667, 0.1667, 0.4366], ["Ga", 0.8333, 0.5, 0.4366], ["Ga", 0.0, 0.8333, 0.4366], ["Ga", 1.0, 0.3333, 0.4366], ["N", 0.0, 0.5, 0.4228], ["N", 0.1667, 0.8333, 0.4228], ["N", 0.0, 0.0, 0.4228], ["N", 0.1667, 0.3333, 0.4228], ["N", 0.3333, 0.6667, 0.4228], ["N", 0.3333, 0.1667, 0.4228], ["N", 0.5, 0.5, 0.4228], ["N", 0.6667, 0.8333, 0.4228], ["N", 0.5, 0.0, 0.4228], ["N", 0.6667, 0.3333, 0.4228], ["N", 0.8333, 0.6667, 0.4228], ["N", 0.8333, 0.1667, 0.4228], ["Ga", 0.0, 0.5, 0.3807], ["Ga", 0.1667, 0.8333, 0.3807], ["Ga", 0.0, 0.0, 0.3807], ["Ga", 0.1667, 0.3333, 0.3807], ["Ga", 0.3333, 0.6667, 0.3807], ["Ga", 0.3333, 0.1667, 0.3807], ["Ga", 0.5, 0.5, 0.3807], ["Ga", 0.6667, 0.8333, 0.3807], ["Ga", 0.5, 0.0, 0.3807], ["Ga", 0.6667, 0.3333, 0.3807], ["Ga", 0.8333, 0.6667, 0.3807], ["Ga", 0.8333, 0.1667, 0.3807], ["N", 0.1667, 0.6667, 0.3669], ["N", 0.3333, 1.0, 0.3669], ["N", 0.1667, 0.1667, 0.3669], ["N", 0.3333, 0.5, 0.3669], ["N", 0.5, 0.8333, 0.3669], ["N", 0.5, 0.3333, 0.3669], ["N", 0.6667, 0.6667, 0.3669], ["N", 0.8333, 1.0, 0.3669], ["N", 0.6667, 0.1667, 0.3669], ["N", 0.8333, 0.5, 0.3669], ["N", 0.0, 0.8333, 0.3669], ["N", 1.0, 0.3333, 0.3669], ["H", 0.3333, 1.0, 0.3449], ["H", 0.1667, 0.1667, 0.3449], ["H", 0.3333, 0.5, 0.3449], ["H", 0.5, 0.8333, 0.3449], ["H", 0.6667, 0.6667, 0.3449], ["H", 0.6667, 0.1667, 0.3449], ["H", 0.8333, 0.5, 0.3449], ["H", 0.0, 0.8333, 0.3449], ["H", 1.0, 0.3333, 0.3449], ["Ga", 0.9997, 0.5018, 0.9993], ["Ga", 0.1701, 0.8396, 0.0032], ["Ga", 0.9988, 0.0017, 0.0011], ["Ga", 0.1701, 0.3359, 1.0], ["Ga", 0.3309, 0.6657, 0.9968], ["Ga", 0.3326, 0.1655, 0.9986], ["Ga", 0.5012, 0.5016, 0.0017], ["Ga", 0.6675, 0.8363, 0.0022], ["Ga", 0.5031, 0.0005, 0.0011], ["Ga", 0.6661, 0.3322, 0.9979], ["Ga", 0.8353, 0.6689, 0.9993], ["Ga", 0.8414, 0.1708, 0.9985], ["N", 0.1679, 0.668, 0.013], ["N", 0.3379, 0.0044, 0.0146], ["N", 0.1678, 0.1682, 0.0139], ["N", 0.3338, 0.5041, 0.0136], ["N", 0.4957, 0.8294, 0.0138], ["N", 0.4999, 0.333, 0.0132], ["N", 0.6696, 0.6683, 0.0138], ["N", 0.8336, 0.0019, 0.0148], ["N", 0.6709, 0.1679, 0.0134], ["N", 0.8322, 0.5007, 0.0129], ["N", 0.0001, 0.8346, 0.0145], ["N", 0.0054, 0.3394, 0.0136], ["Ga", 0.1673, 0.666, 0.0555], ["Ga", 0.3346, 0.0015, 0.0564], ["Ga", 0.1674, 0.1671, 0.0558], ["Ga", 0.3329, 0.5009, 0.0557], ["Ga", 0.4985, 0.8321, 0.0558], ["Ga", 0.5002, 0.3326, 0.0554], ["Ga", 0.6677, 0.667, 0.0561], ["Ga", 0.8338, 0.0011, 0.0563], ["Ga", 0.6679, 0.1673, 0.0553], ["Ga", 0.8329, 0.4998, 0.0552], ["Ga", 0.9994, 0.8333, 0.0563], ["Ga", 0.0006, 0.334, 0.0556], ["N", 0.0, 0.5, 0.0697], ["N", 0.1667, 0.8333, 0.0697], ["N", 0.0, 0.0, 0.0697], ["N", 0.1667, 0.3333, 0.0697], ["N", 0.3333, 0.6667, 0.0697], ["N", 0.3333, 0.1667, 0.0697], ["N", 0.5, 0.5, 0.0697], ["N", 0.6667, 0.8333, 0.0697], ["N", 0.5, 0.0, 0.0697], ["N", 0.6667, 0.3333, 0.0697], ["N", 0.8333, 0.6667, 0.0697], ["N", 0.8333, 0.1667, 0.0697], ["Ga", 0.0, 0.5, 0.1119], ["Ga", 0.1667, 0.8333, 0.1119], ["Ga", 0.0, 0.0, 0.1119], ["Ga", 0.1667, 0.3333, 0.1119], ["Ga", 0.3333, 0.6667, 0.1119], ["Ga", 0.3333, 0.1667, 0.1119], ["Ga", 0.5, 0.5, 0.1119], ["Ga", 0.6667, 0.8333, 0.1119], ["Ga", 0.5, 0.0, 0.1119], ["Ga", 0.6667, 0.3333, 0.1119], ["Ga", 0.8333, 0.6667, 0.1119], ["Ga", 0.8333, 0.1667, 0.1119], ["N", 0.1667, 0.6667, 0.1257], ["N", 0.3333, 1.0, 0.1257], ["N", 0.1667, 0.1667, 0.1257], ["N", 0.3333, 0.5, 0.1257], ["N", 0.5, 0.8333, 0.1257], ["N", 0.5, 0.3333, 0.1257], ["N", 0.6667, 0.6667, 0.1257], ["N", 0.8333, 1.0, 0.1257], ["N", 0.6667, 0.1667, 0.1257], ["N", 0.8333, 0.5, 0.1257], ["N", 0.0, 0.8333, 0.1257], ["N", 1.0, 0.3333, 0.1257], ["Ga", 0.1667, 0.6667, 0.1679], ["Ga", 0.3333, 1.0, 0.1679], ["Ga", 0.1667, 0.1667, 0.1679], ["Ga", 0.3333, 0.5, 0.1679], ["Ga", 0.5, 0.8333, 0.1679], ["Ga", 0.5, 0.3333, 0.1679], ["Ga", 0.6667, 0.6667, 0.1679], ["Ga", 0.8333, 1.0, 0.1679], ["Ga", 0.6667, 0.1667, 0.1679], ["Ga", 0.8333, 0.5, 0.1679], ["Ga", 0.0, 0.8333, 0.1679], ["Ga", 1.0, 0.3333, 0.1679], ["N", 0.0, 0.5, 0.1817], ["N", 0.1667, 0.8333, 0.1817], ["N", 0.0, 0.0, 0.1817], ["N", 0.1667, 0.3333, 0.1817], ["N", 0.3333, 0.6667, 0.1817], ["N", 0.3333, 0.1667, 0.1817], ["N", 0.5, 0.5, 0.1817], ["N", 0.6667, 0.8333, 0.1817], ["N", 0.5, 0.0, 0.1817], ["N", 0.6667, 0.3333, 0.1817], ["N", 0.8333, 0.6667, 0.1817], ["N", 0.8333, 0.1667, 0.1817], ["Ga", 0.0, 0.5, 0.2238], ["Ga", 0.1667, 0.8333, 0.2238], ["Ga", 0.0, 0.0, 0.2238], ["Ga", 0.1667, 0.3333, 0.2238], ["Ga", 0.3333, 0.6667, 0.2238], ["Ga", 0.3333, 0.1667, 0.2238], ["Ga", 0.5, 0.5, 0.2238], ["Ga", 0.6667, 0.8333, 0.2238], ["Ga", 0.5, 0.0, 0.2238], ["Ga", 0.6667, 0.3333, 0.2238], ["Ga", 0.8333, 0.6667, 0.2238], ["Ga", 0.8333, 0.1667, 0.2238], ["N", 0.1667, 0.6667, 0.2376], ["N", 0.3333, 1.0, 0.2376], ["N", 0.1667, 0.1667, 0.2376], ["N", 0.3333, 0.5, 0.2376], ["N", 0.5, 0.8333, 0.2376], ["N", 0.5, 0.3333, 0.2376], ["N", 0.6667, 0.6667, 0.2376], ["N", 0.8333, 1.0, 0.2376], ["N", 0.6667, 0.1667, 0.2376], ["N", 0.8333, 0.5, 0.2376], ["N", 0.0, 0.8333, 0.2376], ["N", 1.0, 0.3333, 0.2376], ["H", 0.3333, 1.0, 0.2596], ["H", 0.1667, 0.1667, 0.2596], ["H", 0.3333, 0.5, 0.2596], ["H", 0.5, 0.8333, 0.2596], ["H", 0.6667, 0.6667, 0.2596], ["H", 0.6667, 0.1667, 0.2596], ["H", 0.8333, 0.5, 0.2596], ["H", 0.0, 0.8333, 0.2596], ["H", 1.0, 0.3333, 0.2596], ["O", 0.8875, 0.4287, 0.7577], ["Ga", 0.3379, 0.0444, 0.8426], ["O", 0.6313, 0.6933, 0.9152], ["O", 0.6636, 0.3174, 0.9587], ["Ga", 0.014, 0.0004, 0.882], ["O", 0.6618, 0.835, 0.962], ["Ga", 0.8397, 0.1671, 0.8921], ["N", 0.9501, 0.609, 0.695], ["N", 0.1796, 0.0607, 0.8571], ["Ga", 0.1625, 0.1455, 0.6645], ["Mg", 0.6787, 0.3137, 0.8498], ["Ga", 0.8419, 0.6683, 0.8641], ["O", 0.8647, 0.2955, 0.7039], ["O", 0.2079, 0.2506, 0.798], ["O", 0.9961, 0.9906, 0.6424], ["N", 0.6684, 0.3393, 0.6487], ["Ga", 0.5802, 0.6176, 0.7691], ["O", 0.9668, 0.1367, 0.8684], ["O", 0.5678, 0.9952, 0.8019], ["Ga", 0.9103, 0.1871, 0.834], ["O", 0.4133, 0.3641, 0.9074], ["Ga", 0.1278, 0.4041, 0.8727], ["O", 0.6759, 0.7139, 0.7365], ["Mg", 0.2718, 0.2429, 0.8808], ["O", 0.58, 0.1274, 0.7522], ["Ga", 0.1153, 0.8473, 0.7711], ["Ga", 0.3193, 0.9774, 0.667], ["Ga", 0.5846, 0.799, 0.7206], ["Mg", 0.3642, 0.73, 0.8602], ["Mg", 0.1622, 0.6438, 0.663], ["N", 0.3338, 0.6712, 0.9521], ["O", 0.9864, 0.484, 0.644], ["Mg", 0.1108, 0.746, 0.8257], ["Mg", 0.3957, 0.9743, 0.7819], ["O", 0.0137, 0.704, 0.8621], ["Ga", 0.5247, 0.0337, 0.8865], ["O", 0.1576, 0.9863, 0.6886], ["O", 0.4877, 0.508, 0.9617], ["O", 0.1595, 0.8233, 0.6437], ["Mg", 0.161, 0.781, 0.7161], ["O", 0.4756, 0.1427, 0.6885], ["Ga", 0.3153, 0.4756, 0.6608], ["Mg", 0.6422, 0.6526, 0.6669], ["O", 0.167, 0.4711, 0.7827], ["O", 0.665, 0.5055, 0.7675], ["O", 0.6142, 0.4881, 0.6971], ["O", 0.4008, 0.2631, 0.7478], ["O", 0.8216, 0.6546, 0.6448], ["Ga", 0.247, 0.4261, 0.8164], ["O", 0.2617, 0.3727, 0.8546], ["O", 0.0613, 0.1224, 0.7493], ["Mg", 0.8334, 0.3358, 0.9412], ["Mg", 0.8292, 0.8421, 0.9387], ["Ga", 0.2386, 0.2739, 0.7586], ["O", 0.1916, 0.3406, 0.9591], ["Mg", 0.5601, 0.5227, 0.8892], ["Mg", 0.6869, 0.0156, 0.9431], ["O", 0.3306, 0.6466, 0.6424], ["Mg", 0.5034, 0.3224, 0.7898], ["Ga", 0.6731, 0.1796, 0.7879], ["Ga", 0.8379, 0.5015, 0.6624], ["O", 0.9562, 0.7271, 0.7509], ["Ga", 0.0266, 0.2191, 0.9383], ["O", 0.6999, 0.4929, 0.868], ["Ga", 0.355, 0.3369, 0.9444], ["O", 0.1228, 0.1506, 0.9136], ["O", 0.2873, 0.8592, 0.8517], ["O", 0.9438, 0.0594, 0.8126], ["O", 0.3676, 0.1091, 0.8051], ["Ga", 0.5094, 0.6728, 0.9449], ["O", 0.4973, 0.1553, 0.8643], ["O", 0.3391, 0.3155, 0.6854], ["O", 0.7776, 0.2026, 0.8565], ["O", 0.6708, 0.833, 0.6461], ["Mg", 0.7288, 0.1243, 0.7263], ["O", 0.671, 0.1491, 0.9125], ["O", 0.7903, 0.9827, 0.91], ["Mg", 0.9925, 0.8229, 0.6638], ["O", 0.1683, 0.3076, 0.6427], ["O", 0.5638, 0.6596, 0.8617], ["O", 0.7572, 0.0025, 0.756], ["O", 0.4843, 0.9864, 0.6447], ["O", 0.8674, 0.2287, 0.7928], ["O", 0.663, 0.3136, 0.8078], ["O", 0.4989, 0.9873, 0.9607], ["Ga", 0.9225, 0.0969, 0.7751], ["O", 0.8585, 0.6935, 0.9589], ["Ga", 0.3276, 0.8421, 0.942], ["O", 0.8518, 0.8387, 0.6912], ["O", 0.3061, 0.8183, 0.6874], ["O", 0.994, 0.9995, 0.9614], ["Ga", 0.2704, 0.6575, 0.7698], ["O", 0.8417, 0.8338, 0.8702], ["O", 0.259, 0.9425, 0.7453], ["O", 0.2511, 0.5792, 0.8883], ["N", 0.3296, 0.1619, 0.9573], ["O", 0.1773, 0.4791, 0.6843], ["O", 0.4832, 0.4923, 0.6441], ["O", 0.1374, 0.7012, 0.9182], ["Ga", 0.1525, 0.029, 0.9407], ["Mg", 0.5043, 0.1548, 0.9404], ["Ga", 0.1615, 0.5456, 0.9246], ["O", 0.0507, 0.3826, 0.8334], ["O", 0.9959, 0.5192, 0.9585], ["Ga", 0.1232, 0.0731, 0.8187], ["O", 0.1775, 0.8524, 0.9627], ["O", 0.003, 0.1317, 0.6863], ["O", 0.0726, 0.895, 0.805], ["O", 0.3663, 0.9697, 0.9116], ["Mg", 0.0119, 0.0022, 0.7137], ["N", 0.0118, 0.348, 0.9084], ["Mg", 0.4201, 0.1126, 0.7289], ["Ga", 0.4523, 0.4066, 0.7184], ["O", 0.5399, 0.881, 0.8776], ["O", 0.8197, 0.1414, 0.6474], ["O", 0.6543, 0.9635, 0.6974], ["Mg", 0.9961, 0.3034, 0.6717], ["Mg", 0.4791, 0.8202, 0.6662], ["Mg", 0.8063, 0.6642, 0.7172], ["N", 0.863, 0.1825, 0.9586], ["Ga", 0.52, 0.6379, 0.8247], ["Ga", 0.8466, 0.5602, 0.774], ["Ga", 0.6732, 0.8264, 0.8845], ["Ga", 0.9878, 0.4299, 0.7937], ["Mg", 0.1658, 0.8379, 0.887], ["O", 0.159, 0.6151, 0.7348], ["O", 0.4593, 0.4838, 0.7996], ["O", 0.3331, 0.447, 0.7394], ["Mg", 0.2997, 0.5794, 0.7161], ["O", 0.2295, 0.7796, 0.7894], ["O", 0.3487, 0.6302, 0.8235], ["O", 0.3229, 0.1471, 0.6439], ["Mg", 0.6487, 0.1499, 0.6651], ["N", 0.4596, 0.7439, 0.7554], ["O", 0.6532, 0.761, 0.7988], ["O", 0.4783, 0.6664, 0.6917], ["Ga", 0.0147, 0.6956, 0.9457], ["Ga", 0.834, 0.9825, 0.6664], ["Ga", 0.9609, 0.4762, 0.7203], ["O", 0.9549, 0.5721, 0.8057], ["Ga", 0.603, 0.8795, 0.7799], ["Ga", 0.4972, 0.3106, 0.6667], ["O", 0.0425, 0.8877, 0.9131]]}, "structure_after_r2scan": {"lattice_angstrom": [[9.567, 5.524, 0.0], [-9.567, 5.524, 0.0], [0.0, 0.0, 46.415]], "sites_fractional": [["Ga", 0.9943, 0.4948, 0.6039], ["Ga", 0.1622, 0.83, 0.604], ["Ga", 0.9958, 0.9955, 0.6032], ["Ga", 0.1613, 0.325, 0.6026], ["Ga", 0.3298, 0.6621, 0.6027], ["Ga", 0.329, 0.1616, 0.6036], ["Ga", 0.4945, 0.4971, 0.6038], ["Ga", 0.6647, 0.8324, 0.6055], ["Ga", 0.495, 0.997, 0.6047], ["Ga", 0.664, 0.3337, 0.6072], ["Ga", 0.8279, 0.6627, 0.6043], ["Ga", 0.8282, 0.1608, 0.6067], ["N", 0.1623, 0.6628, 0.5904], ["N", 0.3297, 0.9963, 0.5903], ["N", 0.1635, 0.1607, 0.5896], ["N", 0.3276, 0.494, 0.5897], ["N", 0.4982, 0.8316, 0.5909], ["N", 0.4967, 0.3304, 0.5913], ["N", 0.6619, 0.6648, 0.591], ["N", 0.8294, 0.9977, 0.5908], ["N", 0.664, 0.1657, 0.5921], ["N", 0.8285, 0.4968, 0.5905], ["N", 0.9949, 0.8284, 0.5902], ["N", 0.9942, 0.3268, 0.5911], ["Ga", 0.1659, 0.6663, 0.5485], ["Ga", 0.3331, 0.9995, 0.5485], ["Ga", 0.1666, 0.1658, 0.548], ["Ga", 0.3329, 0.4992, 0.5481], ["Ga", 0.5005, 0.8337, 0.5488], ["Ga", 0.5003, 0.333, 0.549], ["Ga", 0.6664, 0.667, 0.5488], ["Ga", 0.8325, 0.0001, 0.5488], ["Ga", 0.6668, 0.1672, 0.5496], ["Ga", 0.8322, 0.4994, 0.5488], ["Ga", 0.9993, 0.8324, 0.5485], ["Ga", 0.9986, 0.3321, 0.5489], ["N", 0.0, 0.5, 0.5347], ["N", 0.1667, 0.8333, 0.5347], ["N", 0.0, 0.0, 0.5347], ["N", 0.1667, 0.3333, 0.5347], ["N", 0.3333, 0.6667, 0.5347], ["N", 0.3333, 0.1667, 0.5347], ["N", 0.5, 0.5, 0.5347], ["N", 0.6667, 0.8333, 0.5347], ["N", 0.5, 0.0, 0.5347], ["N", 0.6667, 0.3333, 0.5347], ["N", 0.8333, 0.6667, 0.5347], ["N", 0.8333, 0.1667, 0.5347], ["Ga", 0.0, 0.5, 0.4926], ["Ga", 0.1667, 0.8333, 0.4926], ["Ga", 0.0, 0.0, 0.4926], ["Ga", 0.1667, 0.3333, 0.4926], ["Ga", 0.3333, 0.6667, 0.4926], ["Ga", 0.3333, 0.1667, 0.4926], ["Ga", 0.5, 0.5, 0.4926], ["Ga", 0.6667, 0.8333, 0.4926], ["Ga", 0.5, 0.0, 0.4926], ["Ga", 0.6667, 0.3333, 0.4926], ["Ga", 0.8333, 0.6667, 0.4926], ["Ga", 0.8333, 0.1667, 0.4926], ["N", 0.1667, 0.6667, 0.4788], ["N", 0.3333, 1.0, 0.4788], ["N", 0.1667, 0.1667, 0.4788], ["N", 0.3333, 0.5, 0.4788], ["N", 0.5, 0.8333, 0.4788], ["N", 0.5, 0.3333, 0.4788], ["N", 0.6667, 0.6667, 0.4788], ["N", 0.8333, 1.0, 0.4788], ["N", 0.6667, 0.1667, 0.4788], ["N", 0.8333, 0.5, 0.4788], ["N", 0.0, 0.8333, 0.4788], ["N", 1.0, 0.3333, 0.4788], ["Ga", 0.1667, 0.6667, 0.4366], ["Ga", 0.3333, 1.0, 0.4366], ["Ga", 0.1667, 0.1667, 0.4366], ["Ga", 0.3333, 0.5, 0.4366], ["Ga", 0.5, 0.8333, 0.4366], ["Ga", 0.5, 0.3333, 0.4366], ["Ga", 0.6667, 0.6667, 0.4366], ["Ga", 0.8333, 1.0, 0.4366], ["Ga", 0.6667, 0.1667, 0.4366], ["Ga", 0.8333, 0.5, 0.4366], ["Ga", 0.0, 0.8333, 0.4366], ["Ga", 1.0, 0.3333, 0.4366], ["N", 0.0, 0.5, 0.4228], ["N", 0.1667, 0.8333, 0.4228], ["N", 0.0, 0.0, 0.4228], ["N", 0.1667, 0.3333, 0.4228], ["N", 0.3333, 0.6667, 0.4228], ["N", 0.3333, 0.1667, 0.4228], ["N", 0.5, 0.5, 0.4228], ["N", 0.6667, 0.8333, 0.4228], ["N", 0.5, 0.0, 0.4228], ["N", 0.6667, 0.3333, 0.4228], ["N", 0.8333, 0.6667, 0.4228], ["N", 0.8333, 0.1667, 0.4228], ["Ga", 0.0, 0.5, 0.3807], ["Ga", 0.1667, 0.8333, 0.3807], ["Ga", 0.0, 0.0, 0.3807], ["Ga", 0.1667, 0.3333, 0.3807], ["Ga", 0.3333, 0.6667, 0.3807], ["Ga", 0.3333, 0.1667, 0.3807], ["Ga", 0.5, 0.5, 0.3807], ["Ga", 0.6667, 0.8333, 0.3807], ["Ga", 0.5, 0.0, 0.3807], ["Ga", 0.6667, 0.3333, 0.3807], ["Ga", 0.8333, 0.6667, 0.3807], ["Ga", 0.8333, 0.1667, 0.3807], ["N", 0.1667, 0.6667, 0.3669], ["N", 0.3333, 1.0, 0.3669], ["N", 0.1667, 0.1667, 0.3669], ["N", 0.3333, 0.5, 0.3669], ["N", 0.5, 0.8333, 0.3669], ["N", 0.5, 0.3333, 0.3669], ["N", 0.6667, 0.6667, 0.3669], ["N", 0.8333, 1.0, 0.3669], ["N", 0.6667, 0.1667, 0.3669], ["N", 0.8333, 0.5, 0.3669], ["N", 0.0, 0.8333, 0.3669], ["N", 1.0, 0.3333, 0.3669], ["H", 0.3333, 1.0, 0.3449], ["H", 0.1667, 0.1667, 0.3449], ["H", 0.3333, 0.5, 0.3449], ["H", 0.5, 0.8333, 0.3449], ["H", 0.6667, 0.6667, 0.3449], ["H", 0.6667, 0.1667, 0.3449], ["H", 0.8333, 0.5, 0.3449], ["H", 0.0, 0.8333, 0.3449], ["H", 1.0, 0.3333, 0.3449], ["Ga", 0.0029, 0.5044, 0.9994], ["Ga", 0.1733, 0.8412, 0.0033], ["Ga", 0.002, 0.0037, 0.0011], ["Ga", 0.1734, 0.3381, 0.0001], ["Ga", 0.3338, 0.6681, 0.9971], ["Ga", 0.3358, 0.1675, 0.9987], ["Ga", 0.5044, 0.5042, 0.0019], ["Ga", 0.6704, 0.8387, 0.0023], ["Ga", 0.5063, 0.003, 0.0013], ["Ga", 0.6692, 0.3344, 0.9981], ["Ga", 0.8383, 0.6712, 0.999], ["Ga", 0.8448, 0.1735, 0.9986], ["N", 0.1709, 0.67, 0.0132], ["N", 0.341, 0.0063, 0.0147], ["N", 0.1706, 0.1702, 0.0139], ["N", 0.3369, 0.5062, 0.0137], ["N", 0.4987, 0.8317, 0.0139], ["N", 0.5028, 0.3354, 0.0132], ["N", 0.6728, 0.6707, 0.0137], ["N", 0.8368, 0.004, 0.0147], ["N", 0.6739, 0.17, 0.0136], ["N", 0.8353, 0.5032, 0.0129], ["N", 0.0032, 0.8365, 0.0145], ["N", 0.0091, 0.3422, 0.0137], ["Ga", 0.1675, 0.6661, 0.0557], ["Ga", 0.335, 0.0019, 0.0564], ["Ga", 0.1675, 0.1674, 0.0558], ["Ga", 0.3331, 0.5012, 0.0558], ["Ga", 0.4988, 0.8325, 0.0559], ["Ga", 0.5005, 0.3329, 0.0554], ["Ga", 0.6681, 0.6672, 0.056], ["Ga", 0.8341, 0.0013, 0.0562], ["Ga", 0.6683, 0.1676, 0.0554], ["Ga", 0.8332, 0.5001, 0.0553], ["Ga", 0.9995, 0.8335, 0.0563], ["Ga", 0.0011, 0.3344, 0.0556], ["N", 0.0, 0.5, 0.0697], ["N", 0.1667, 0.8333, 0.0697], ["N", 0.0, 0.0, 0.0697], ["N", 0.1667, 0.3333, 0.0697], ["N", 0.3333, 0.6667, 0.0697], ["N", 0.3333, 0.1667, 0.0697], ["N", 0.5, 0.5, 0.0697], ["N", 0.6667, 0.8333, 0.0697], ["N", 0.5, 0.0, 0.0697], ["N", 0.6667, 0.3333, 0.0697], ["N", 0.8333, 0.6667, 0.0697], ["N", 0.8333, 0.1667, 0.0697], ["Ga", 0.0, 0.5, 0.1119], ["Ga", 0.1667, 0.8333, 0.1119], ["Ga", 0.0, 0.0, 0.1119], ["Ga", 0.1667, 0.3333, 0.1119], ["Ga", 0.3333, 0.6667, 0.1119], ["Ga", 0.3333, 0.1667, 0.1119], ["Ga", 0.5, 0.5, 0.1119], ["Ga", 0.6667, 0.8333, 0.1119], ["Ga", 0.5, 0.0, 0.1119], ["Ga", 0.6667, 0.3333, 0.1119], ["Ga", 0.8333, 0.6667, 0.1119], ["Ga", 0.8333, 0.1667, 0.1119], ["N", 0.1667, 0.6667, 0.1257], ["N", 0.3333, 1.0, 0.1257], ["N", 0.1667, 0.1667, 0.1257], ["N", 0.3333, 0.5, 0.1257], ["N", 0.5, 0.8333, 0.1257], ["N", 0.5, 0.3333, 0.1257], ["N", 0.6667, 0.6667, 0.1257], ["N", 0.8333, 1.0, 0.1257], ["N", 0.6667, 0.1667, 0.1257], ["N", 0.8333, 0.5, 0.1257], ["N", 0.0, 0.8333, 0.1257], ["N", 1.0, 0.3333, 0.1257], ["Ga", 0.1667, 0.6667, 0.1679], ["Ga", 0.3333, 1.0, 0.1679], ["Ga", 0.1667, 0.1667, 0.1679], ["Ga", 0.3333, 0.5, 0.1679], ["Ga", 0.5, 0.8333, 0.1679], ["Ga", 0.5, 0.3333, 0.1679], ["Ga", 0.6667, 0.6667, 0.1679], ["Ga", 0.8333, 1.0, 0.1679], ["Ga", 0.6667, 0.1667, 0.1679], ["Ga", 0.8333, 0.5, 0.1679], ["Ga", 0.0, 0.8333, 0.1679], ["Ga", 1.0, 0.3333, 0.1679], ["N", 0.0, 0.5, 0.1817], ["N", 0.1667, 0.8333, 0.1817], ["N", 0.0, 0.0, 0.1817], ["N", 0.1667, 0.3333, 0.1817], ["N", 0.3333, 0.6667, 0.1817], ["N", 0.3333, 0.1667, 0.1817], ["N", 0.5, 0.5, 0.1817], ["N", 0.6667, 0.8333, 0.1817], ["N", 0.5, 0.0, 0.1817], ["N", 0.6667, 0.3333, 0.1817], ["N", 0.8333, 0.6667, 0.1817], ["N", 0.8333, 0.1667, 0.1817], ["Ga", 0.0, 0.5, 0.2238], ["Ga", 0.1667, 0.8333, 0.2238], ["Ga", 0.0, 0.0, 0.2238], ["Ga", 0.1667, 0.3333, 0.2238], ["Ga", 0.3333, 0.6667, 0.2238], ["Ga", 0.3333, 0.1667, 0.2238], ["Ga", 0.5, 0.5, 0.2238], ["Ga", 0.6667, 0.8333, 0.2238], ["Ga", 0.5, 0.0, 0.2238], ["Ga", 0.6667, 0.3333, 0.2238], ["Ga", 0.8333, 0.6667, 0.2238], ["Ga", 0.8333, 0.1667, 0.2238], ["N", 0.1667, 0.6667, 0.2376], ["N", 0.3333, 1.0, 0.2376], ["N", 0.1667, 0.1667, 0.2376], ["N", 0.3333, 0.5, 0.2376], ["N", 0.5, 0.8333, 0.2376], ["N", 0.5, 0.3333, 0.2376], ["N", 0.6667, 0.6667, 0.2376], ["N", 0.8333, 1.0, 0.2376], ["N", 0.6667, 0.1667, 0.2376], ["N", 0.8333, 0.5, 0.2376], ["N", 0.0, 0.8333, 0.2376], ["N", 1.0, 0.3333, 0.2376], ["H", 0.3333, 1.0, 0.2596], ["H", 0.1667, 0.1667, 0.2596], ["H", 0.3333, 0.5, 0.2596], ["H", 0.5, 0.8333, 0.2596], ["H", 0.6667, 0.6667, 0.2596], ["H", 0.6667, 0.1667, 0.2596], ["H", 0.8333, 0.5, 0.2596], ["H", 0.0, 0.8333, 0.2596], ["H", 1.0, 0.3333, 0.2596], ["O", 0.9155, 0.4478, 0.7566], ["Ga", 0.347, 0.0456, 0.8414], ["O", 0.6336, 0.6989, 0.9151], ["O", 0.6683, 0.3202, 0.959], ["Ga", 0.0251, 0.009, 0.8815], ["O", 0.6657, 0.8396, 0.9622], ["Ga", 0.8457, 0.173, 0.8923], ["N", 0.9463, 0.6142, 0.6946], ["N", 0.1919, 0.0691, 0.857], ["Ga", 0.1568, 0.1449, 0.6649], ["Mg", 0.6845, 0.3225, 0.8502], ["Ga", 0.8492, 0.6745, 0.8649], ["O", 0.867, 0.3034, 0.7028], ["O", 0.247, 0.2784, 0.7995], ["O", 0.9951, 0.9938, 0.6428], ["N", 0.6653, 0.3434, 0.6486], ["Ga", 0.6394, 0.6372, 0.7711], ["O", 0.9705, 0.1414, 0.8685], ["O", 0.5924, 0.0142, 0.8025], ["Ga", 0.9192, 0.202, 0.8345], ["O", 0.4236, 0.368, 0.9081], ["Ga", 0.1365, 0.4103, 0.8746], ["O", 0.6683, 0.7274, 0.7369], ["Mg", 0.2832, 0.2477, 0.8813], ["O", 0.5997, 0.1491, 0.7523], ["Ga", 0.1551, 0.8937, 0.7721], ["Ga", 0.3187, 0.9831, 0.6676], ["Ga", 0.5759, 0.8121, 0.7214], ["Mg", 0.3717, 0.7344, 0.8603], ["Mg", 0.1583, 0.6512, 0.6627], ["N", 0.3378, 0.6763, 0.9527], ["O", 0.984, 0.4897, 0.6436], ["Mg", 0.1192, 0.7595, 0.825], ["Mg", 0.424, 0.9732, 0.7768], ["O", 0.0219, 0.7151, 0.8614], ["Ga", 0.5308, 0.0378, 0.8861], ["O", 0.155, 0.9882, 0.6891], ["O", 0.4927, 0.5135, 0.9619], ["O", 0.1575, 0.8283, 0.6436], ["Mg", 0.1672, 0.8022, 0.7175], ["O", 0.4758, 0.1504, 0.6885], ["Ga", 0.31, 0.4767, 0.6601], ["Mg", 0.6423, 0.6602, 0.6667], ["O", 0.1815, 0.4871, 0.7836], ["O", 0.7338, 0.5542, 0.7575], ["O", 0.6131, 0.5017, 0.6964], ["O", 0.4155, 0.2915, 0.7482], ["O", 0.8199, 0.6591, 0.6445], ["Ga", 0.2461, 0.4365, 0.8189], ["O", 0.2693, 0.3783, 0.8562], ["O", 0.0779, 0.1451, 0.7503], ["Mg", 0.839, 0.3412, 0.9414], ["Mg", 0.8335, 0.8487, 0.9385], ["Ga", 0.2516, 0.3006, 0.7591], ["O", 0.1972, 0.3447, 0.9594], ["Mg", 0.5681, 0.5288, 0.8895], ["Mg", 0.6915, 0.0212, 0.9432], ["O", 0.3269, 0.6492, 0.6422], ["Mg", 0.4833, 0.3095, 0.7926], ["Ga", 0.6826, 0.1981, 0.7888], ["Ga", 0.8354, 0.5061, 0.6621], ["O", 0.0067, 0.7738, 0.748], ["Ga", 0.0319, 0.225, 0.9386], ["O", 0.7119, 0.4985, 0.8704], ["Ga", 0.3613, 0.3419, 0.9448], ["O", 0.1292, 0.1578, 0.9135], ["O", 0.2948, 0.8622, 0.852], ["O", 0.9684, 0.0893, 0.8122], ["O", 0.3703, 0.1003, 0.8033], ["Ga", 0.5132, 0.6779, 0.9451], ["O", 0.5037, 0.1586, 0.8637], ["O", 0.3382, 0.3244, 0.6855], ["O", 0.7875, 0.2165, 0.8571], ["O", 0.6671, 0.837, 0.646], ["Mg", 0.7404, 0.1367, 0.7262], ["O", 0.6753, 0.1539, 0.9125], ["O", 0.7945, 0.9884, 0.9105], ["Mg", 0.989, 0.825, 0.6645], ["O", 0.1639, 0.3082, 0.6427], ["O", 0.5869, 0.6673, 0.8606], ["O", 0.7766, 0.0199, 0.7553], ["O", 0.4838, 0.992, 0.6447], ["O", 0.8776, 0.2471, 0.7938], ["O", 0.658, 0.3238, 0.8085], ["O", 0.5041, 0.9924, 0.9609], ["Ga", 0.9365, 0.1192, 0.7751], ["O", 0.8635, 0.6992, 0.9587], ["Ga", 0.3337, 0.8476, 0.9423], ["O", 0.8474, 0.8412, 0.6913], ["O", 0.3046, 0.8231, 0.6871], ["O", 0.9992, 0.0041, 0.9614], ["Ga", 0.2798, 0.6745, 0.7684], ["O", 0.8533, 0.8418, 0.8719], ["O", 0.2897, 0.9715, 0.7447], ["O", 0.262, 0.5862, 0.8895], ["N", 0.335, 0.1661, 0.9573], ["O", 0.1715, 0.4828, 0.6835], ["O", 0.4809, 0.4987, 0.6439], ["O", 0.1398, 0.704, 0.9178], ["Ga", 0.158, 0.0362, 0.9406], ["Mg", 0.5101, 0.1596, 0.9401], ["Ga", 0.167, 0.5524, 0.9255], ["O", 0.0631, 0.3965, 0.8351], ["O", 0.0011, 0.5254, 0.9587], ["Ga", 0.1383, 0.0898, 0.8191], ["O", 0.1833, 0.8547, 0.963], ["O", 0.001, 0.1337, 0.6874], ["O", 0.0789, 0.9116, 0.8047], ["O", 0.3734, 0.9722, 0.9115], ["Mg", 0.011, 0.0043, 0.7152], ["N", 0.0179, 0.3543, 0.9092], ["Mg", 0.4434, 0.1444, 0.7298], ["Ga", 0.4525, 0.4278, 0.7176], ["O", 0.5485, 0.8861, 0.877], ["O", 0.8193, 0.1455, 0.6474], ["O", 0.6632, 0.9765, 0.6968], ["Mg", 0.9942, 0.3042, 0.6711], ["Mg", 0.4762, 0.8241, 0.6652], ["Mg", 0.7937, 0.6608, 0.7175], ["N", 0.8683, 0.1876, 0.9589], ["Ga", 0.5393, 0.6462, 0.8235], ["Ga", 0.9059, 0.6042, 0.7694], ["Ga", 0.682, 0.8327, 0.8842], ["Ga", 0.0005, 0.4447, 0.7928], ["Mg", 0.1739, 0.8431, 0.887], ["O", 0.1679, 0.6313, 0.7343], ["O", 0.5169, 0.5065, 0.7979], ["O", 0.3323, 0.4665, 0.7383], ["Mg", 0.2954, 0.5904, 0.7137], ["O", 0.2417, 0.7957, 0.7896], ["O", 0.3665, 0.6321, 0.8244], ["O", 0.3207, 0.1512, 0.6443], ["Mg", 0.6483, 0.1549, 0.6655], ["N", 0.4653, 0.8055, 0.7548], ["O", 0.6733, 0.7804, 0.7986], ["O", 0.4769, 0.6783, 0.6922], ["Ga", 0.0205, 0.7032, 0.9454], ["Ga", 0.8265, 0.9849, 0.6682], ["Ga", 0.9691, 0.4851, 0.718], ["O", 0.971, 0.5879, 0.8049], ["Ga", 0.6235, 0.8971, 0.7796], ["Ga", 0.494, 0.3146, 0.6665], ["O", 0.0538, 0.8949, 0.9132]]}, "definitions": "The barrier for holes is the channel's valence edge less the insulator's, and that for electrons is the insulator's conduction edge less the channel's. By our own rule, the glass's valence edge passes over one filled level for every 20 anions, which in oxides usually puts it 0.2 to 0.7 eV under the highest, and with nitrogen can put it further. Its conduction edge passes over up to as many empty levels that are spread over fewer than ten atoms.", "run_times": ["r²SCAN and HSE06 on the channel's crystal (4 atoms): 11 s on 16 vCPUs (Intel Xeon).", "melt, quench and vibrations of the glass with PET-MAD, 6 runs (130 atoms): 2,520 to 3,074 s each on 4 vCPUs (AMD EPYC).", "r²SCAN relaxation of the glass in the DFT code, 6 runs (130 atoms): 175 to 736 s each on 16 vCPUs (Intel Xeon).", "levels of the glass in the DFT code, once with HSE06 and twice with dielectric-dependent PBE0, 6 runs (130 atoms): 606 to 897 s each on 16 vCPUs (Intel Xeon).", "melt and quench of the insulator on the channel with PET-MAD, 10 runs (311 atoms): 611 to 3,548 s each on 16 vCPUs (AMD EPYC, Intel Xeon).", "r²SCAN relaxation of the stack in the DFT code, 10 runs (401 atoms): 311 to 645 s each on 16 vCPUs (AMD EPYC, Intel Xeon)."]}